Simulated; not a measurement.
{"formula": "MnWO4", "space_group": "P2/c", "property": "how the gap and the moments change with volume and pressure", "method": {"name": "a calculation under pressure, starting from the crystal as relaxed in vdW-DF3-opt2", "program": "VASP 6.6.1", "run_in": "vdW-DF3-opt2", "as_run": ["VASP calculated the response to pressure, in vdW-DF3-opt2."], "in_general": "The crystal is held at 2% less and more volume, or 1% if its gap is narrow, with its shape and atoms relaxed, in the ground state's own method and magnetic order. The gap is that method's own, and not a hybrid's. No slope counts where the two sides differ widely, as when another band edge or spin state takes over. Our DFT code or VASP gives each cell's forces, stress, moments and levels. Our DFT code relaxes the atoms, and our own scripts do so for VASP, whose stress they correct for its cutoff. They also choose the cells and take differences."}, "notes": ["These calculations were built for searches that have targets. A number that is said to meet or count for no target, or not to be judged, is one that we don't rely on."], "caution": "Some of these results are doubtful; see the notes after them.", "values": {"gap's_slope_with_the_logarithm_of_the_volume_in_eV": 4.36, "gap's_slope_with_pressure_in_meV_per_GPa": -33.1, "least_direct_gap's_slope_with_the_logarithm_of_the_volume_in_eV": null, "growth_of_the_moments_for_1%_more_volume_in_%": 0.36, "bulk_modulus_under_hydrostatic_pressure_in_GPa": 132}, "structure": {"cell": {"a": 4.728, "b": 5.727, "c": 4.991, "beta": 91.02}, "sites": [["Mn", "2e", 0, 0.1758, 0.25], ["W", "2f", 0.5, 0.678, 0.25], ["O", "4g", 0.2422, 0.1237, 0.5993], ["O", "4g", 0.283, 0.3936, 0.0627]], "relaxed_in": "vdW-DF3-opt2", "starting_structure": "a measured one from the Crystallography Open Database"}, "notes_on_the_results": {"notes": ["VASP calculated the response to pressure, in vdW-DF3-opt2.", "Under pressure: with 2% less and more volume (steps of 0.02 in ln V), and the shape and atoms relaxed, in the same magnetic order, the pressure changes by +2.76 and −2.50 GPa, which is a bulk modulus of 132 GPa. Each 1% of volume changes a by 0.39%, b by 0.42% and c by 0.19%.", "The vdW-DF3-opt2 gap changes by −87 meV when squeezed and by +88 meV when stretched, so dE/d ln V is 4.36 eV and dE/dP is −33.1 meV per GPa.", "The least direct gap changes by −110 meV when squeezed and by +88 meV when stretched. Those make no single slope. The squeezed side alone gives a dE/d ln V of 5.50 eV and the stretched side 4.42, and neither counts for a target.", "The integral of the spin density's size, which is 0.77 μB per atom, changes by −0.76% when squeezed and by +0.69% when stretched, so d ln m/d ln V is 0.36."]}, "run_times": {"this_calculation": ["The learned potential PET-OMat, finite-difference Hessian to precondition DFT's relaxation, 7 runs (24 atoms): 11 to 12 s each on 4 vCPUs (AMD EPYC), summing to 82 s.", "VASP, vdW-DF3-opt2 relaxation in a fixed cell, 7 runs (24 atoms, 144 k-points, spin-polarised): from 16 min (3 steps) to 25 min (4 steps) on 32 vCPUs, summing to 2.5 h.", "VASP, vdW-DF3-opt2 single point with band energies, 3 runs (24 atoms, 144 k-points, bands at 46 k-points, spin-polarised): 17 to 28 min each on 32 vCPUs, summing to 62 min.", "Together these used 112 vCPU-hours."]}}